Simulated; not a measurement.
{"series": "A molecule breaks one of a surface atom's bonds (the etchant: HF; the proton's relay: H₂O; the surface: Si(110), with one H on each top Si atom; the site: 1; the bond: to *Si (a back bond); the atom's bonds to the solid: 3)", "what_changes": "the atom's end groups", "about": "These values are gathered from the members' own records, and the series may have further members that aren't given here. A pair of members is compared in the methods that have both. The methods disagree on it if two put it in opposite orders, each by more than any stated margin, and it's otherwise too close to tell if one is within that margin. Signs are counted likewise. A percentage is null where the mean size is within the margin. Agreement between methods doesn't show that they're right.", "quantities": [{"quantity": "the adsorption energy, in eV", "methods_and_checks": ["Plane-wave PAW DFT on slabs in VASP 6.6.1, with no zero-point terms. A learned potential proposed the structures, r²SCAN+rVV10 converged them, and any other method is a single point on those. Where 17 saddles from the same search were set against experiments, mostly for small molecules on silicon and metals, r²SCAN+rVV10's energy from the gas was off by 0.38 eV on average (70% of their mean size), and too low in 16. Against seven measured activation energies of eliminations from silanes, halodisilanes and germanes in the gas, r²SCAN+rVV10 with zero-point terms was off by 0.18 eV on average (8%), and missed our mark on the changes between like reactions (0.28 eV off, or about 100% of their mean size). On those molecules ωB97M-V (7%) and CCSD(T) (5%) met our marks. The highest step of one atom's removal didn't predict the measured activation energies of eight whole etches of Si and SiO₂, and missed our mark. Three of those, all by halogens or their atoms, had a stage for which no path to a stable product was found, and the other five were off by 0.8 eV on average (about 80%). These checks, and any counts of repeated searches, are from calculations in our DFT code, another code. The quickest 26 of 28 steps that were searched afresh in both codes had the same sort of outcome, though in one a search found only a part of the path. Their r²SCAN+rVV10 barriers and other energies differed by a mean 0.018 eV (under 2%), and by at most 0.05 eV but for two reaction energies (0.13 and 0.28 eV), whose searches probably found different products. The other 2 weren't compared. RPBE has no dispersion term, so can put a state that dispersion binds, as it does a large adsorbed molecule, far too high. The methods' agreement is therefore also counted without it. A value “on a cluster” is a hybrid's on the slab, corrected to the named method on a cluster that is cut from it, and so isn't independent of that hybrid's."], "members": [{"member": "F", "note": "Its own record lists a doubt.", "r²SCAN+rVV10": -0.84, "CCSD(T) on a cluster": -0.69, "HSE06-D3(BJ)": -0.77, "rev-vdW-DF2": -0.79, "RPBE": -0.38, "ωB97M-V on a cluster": -0.74}, {"member": "H", "note": "Its own record lists a doubt.", "r²SCAN+rVV10": -0.71, "CCSD(T) on a cluster": -0.58, "HSE06-D3(BJ)": -0.65, "rev-vdW-DF2": -0.66, "RPBE": -0.27, "ωB97M-V on a cluster": -0.65}], "agreement": {"margin": 0.03, "all methods but CCSD(T) on a cluster and RPBE and ωB97M-V on a cluster": {"on_each_member's_sign": {"agree": 2, "disagree": 0}, "on_each_pair's_order": {"agree": 1, "disagree": 0}}, "all methods": {"on_each_member's_sign": {"agree": 2, "disagree": 0}, "on_each_pair's_order": {"agree": 1, "disagree": 0}}, "HSE06-D3(BJ) against r²SCAN+rVV10": {"on_each_member's_sign": {"agree": 2, "disagree": 0}, "on_each_pair's_order": {"agree": 1, "disagree": 0}, "mean_difference": 0.065, "mean_absolute_difference_as_percent_of_the_mean_size": 8.4, "mean_absolute_difference_in_changes_between_members_as_percent_of_their_mean_size": 7.7}, "rev-vdW-DF2 against r²SCAN+rVV10": {"on_each_member's_sign": {"agree": 2, "disagree": 0}, "on_each_pair's_order": {"agree": 1, "disagree": 0}, "mean_difference": 0.05, "mean_absolute_difference_as_percent_of_the_mean_size": 6.5, "mean_absolute_difference_in_changes_between_members_as_percent_of_their_mean_size": 0.0}, "CCSD(T) on a cluster against r²SCAN+rVV10": {"on_each_member's_sign": {"agree": 2, "disagree": 0}, "on_each_pair's_order": {"agree": 1, "disagree": 0}, "mean_difference": 0.14, "mean_absolute_difference_as_percent_of_the_mean_size": 18.1, "mean_absolute_difference_in_changes_between_members_as_percent_of_their_mean_size": 15.4}, "RPBE against r²SCAN+rVV10": {"on_each_member's_sign": {"agree": 2, "disagree": 0}, "on_each_pair's_order": {"agree": 1, "disagree": 0}, "mean_difference": 0.45, "mean_absolute_difference_as_percent_of_the_mean_size": 58.1, "mean_absolute_difference_in_changes_between_members_as_percent_of_their_mean_size": 15.4}, "ωB97M-V on a cluster against r²SCAN+rVV10": {"on_each_member's_sign": {"agree": 2, "disagree": 0}, "on_each_pair's_order": {"agree": 1, "disagree": 0}, "mean_difference": 0.08, "mean_absolute_difference_as_percent_of_the_mean_size": 10.3, "mean_absolute_difference_in_changes_between_members_as_percent_of_their_mean_size": 30.8}}}, {"quantity": "the reaction energy, in eV", "methods_and_checks": ["Plane-wave PAW DFT on slabs in VASP 6.6.1, with no zero-point terms. A learned potential proposed the structures, r²SCAN+rVV10 converged them, and any other method is a single point on those. Where 17 saddles from the same search were set against experiments, mostly for small molecules on silicon and metals, r²SCAN+rVV10's energy from the gas was off by 0.38 eV on average (70% of their mean size), and too low in 16. Against seven measured activation energies of eliminations from silanes, halodisilanes and germanes in the gas, r²SCAN+rVV10 with zero-point terms was off by 0.18 eV on average (8%), and missed our mark on the changes between like reactions (0.28 eV off, or about 100% of their mean size). On those molecules ωB97M-V (7%) and CCSD(T) (5%) met our marks. The highest step of one atom's removal didn't predict the measured activation energies of eight whole etches of Si and SiO₂, and missed our mark. Three of those, all by halogens or their atoms, had a stage for which no path to a stable product was found, and the other five were off by 0.8 eV on average (about 80%). These checks, and any counts of repeated searches, are from calculations in our DFT code, another code. The quickest 26 of 28 steps that were searched afresh in both codes had the same sort of outcome, though in one a search found only a part of the path. Their r²SCAN+rVV10 barriers and other energies differed by a mean 0.018 eV (under 2%), and by at most 0.05 eV but for two reaction energies (0.13 and 0.28 eV), whose searches probably found different products. The other 2 weren't compared. RPBE has no dispersion term, so can put a state that dispersion binds, as it does a large adsorbed molecule, far too high. The methods' agreement is therefore also counted without it. A value “on a cluster” is a hybrid's on the slab, corrected to the named method on a cluster that is cut from it, and so isn't independent of that hybrid's."], "members": [{"member": "F", "note": "Its own record lists a doubt.", "r²SCAN+rVV10": -1.01, "CCSD(T) on a cluster": -0.94, "HSE06-D3(BJ)": -0.78, "rev-vdW-DF2": -0.89, "RPBE": -0.65, "ωB97M-V on a cluster": -1.02}, {"member": "H", "note": "Its own record lists a doubt. It's to the lowest product found. The path's own is -0.65 eV in r²SCAN+rVV10.", "r²SCAN+rVV10": -0.7, "HSE06-D3(BJ)": -0.5, "rev-vdW-DF2": -0.64, "RPBE": -0.41}], "agreement": {"margin": 0.03, "all methods but CCSD(T) on a cluster and RPBE and ωB97M-V on a cluster": {"on_each_member's_sign": {"agree": 2, "disagree": 0}, "on_each_pair's_order": {"agree": 1, "disagree": 0}}, "all methods": {"on_each_member's_sign": {"agree": 2, "disagree": 0}, "on_each_pair's_order": {"agree": 1, "disagree": 0}}, "HSE06-D3(BJ) against r²SCAN+rVV10": {"on_each_member's_sign": {"agree": 2, "disagree": 0}, "on_each_pair's_order": {"agree": 1, "disagree": 0}, "mean_difference": 0.215, "mean_absolute_difference_as_percent_of_the_mean_size": 25.1, "mean_absolute_difference_in_changes_between_members_as_percent_of_their_mean_size": 9.7}, "rev-vdW-DF2 against r²SCAN+rVV10": {"on_each_member's_sign": {"agree": 2, "disagree": 0}, "on_each_pair's_order": {"agree": 1, "disagree": 0}, "mean_difference": 0.09, "mean_absolute_difference_as_percent_of_the_mean_size": 10.5, "mean_absolute_difference_in_changes_between_members_as_percent_of_their_mean_size": 19.4}, "RPBE against r²SCAN+rVV10": {"on_each_member's_sign": {"agree": 2, "disagree": 0}, "on_each_pair's_order": {"agree": 1, "disagree": 0}, "mean_difference": 0.325, "mean_absolute_difference_as_percent_of_the_mean_size": 38.0, "mean_absolute_difference_in_changes_between_members_as_percent_of_their_mean_size": 22.6}}}]}